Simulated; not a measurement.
{"material": "amorphous SiO₂/largely crystalline HfO₂ with an oxide layer of 75% P and 25% Ba", "family": "dipole layers between amorphous silica and largely crystalline hafnia", "design": {"dopant": "P", "codopant": "Ba", "share": 25}, "added_cations_1e14_per_cm2": {"Ba": 1.81, "P": 5.44}, "method": "Learned potentials made this structure. NEP89 quenched the two films, and PET-MAD relaxed them, and then, with every mass set to 25 u, melted the middle of the stack at 5000 K, held it at 3200 K for 4.5 ps, cooled it to 1400 K in 9 ps and then to 100 K, and relaxed it. r²SCAN at 500 eV (PAW, Γ point, dipole correction) then relaxed it for up to 12 steps, towards 0.12 eV/Å. Atoms tagged 0 stayed where the potentials put them, and those tagged 2 moved as one body. The undoped stacks' and crystalline oxides' values were calculated beforehand in the DFT code, with the same PAW files. A threshold shift is the vacuum step of a blank, which is the same stack with a layer of HfO₂, less this stack's. In trials with P alone, no chain of bonds joined the silica to the hafnia in 3 of 16 cells. The shift of such a cell is that of two separate faces with the oxide between them, and not of a bonded gate stack.", "check_against_measurements": "This method missed its check: for six elements, differences between mean shifts were 0.32 V off, where 0.25 was allowed and predicting no change gives 0.44. That supports a large change's direction, and not its size. The other quantities are unchecked. No measured shift was compared for Ba. No measured shift was compared for P.", "limits": "There is no silicon channel, gate metal or fixed charge, and the layer was put at the interface by hand. The potentials have no explicit long-range electrostatics. PET-MAD's energies favour large dipoles more than r²SCAN's do, so it probably exaggerates differences between layers. The slab's free faces can set its gap. The melt's height is fixed by an assumed volume for each oxide, which the added thickness mostly repeats.", "note": "This is one small glass. Its step scatters from glass to glass by 0.6 to 1.2 V, depending on the layer, so only the mean of many is a prediction. A state's shares are as the DFT code divides it among the atoms, and another division would give other shares.", "zero_of_the_shifts": "The blank only adds HfO₂ to HfO₂, which should shift nothing, yet its vacuum step lies 0.26 ± 0.05 V from that of the stack with no layer, for an unknown cause. So the zero of these shifts is unsure by about that much, and those from the blank were mostly more negative than the measured ones.", "threshold_shift_of_all_cells_V": {"mean": -0.817, "standard_error": 0.097, "cells": 127, "mean_from_the_stack_with_no_layer": -0.553}, "r2SCAN": {"vacuum_step_hafnia_less_silica_eV": -0.793, "slab_gap_eV": 3.373, "highest_filled_state_shares": {"O": 0.96, "Si": 0.0, "Hf": 0.01, "P": 0.02, "Ba": 0.02}, "lowest_empty_state_shares": {"O": 0.39, "Si": 0.0, "Hf": 0.61, "P": 0.0, "Ba": 0.0}, "threshold_shift_V": -0.897, "largest_force_left_eV_per_angstrom": 0.609, "dopants": {"Ba": {"effective_coordination_number": 5.56, "oxygen_bond_angstrom": 2.728, "share_of_its_oxygens_on_Si": 0.0, "share_of_its_oxygens_on_Hf": 0.58}, "P": {"effective_coordination_number": 3.78, "oxygen_bond_angstrom": 1.535, "share_of_its_oxygens_on_Si": 0.18, "share_of_its_oxygens_on_Hf": 0.45}}, "Si_O_Si_bridges": 46, "oxygens_on_one_Si": 4, "O_O_bonds": 0}, "structure_from_the_learned_potentials": {"cell_angstrom": [10.5, 10.5, 30.0], "elements": "O O O O O O O O O Si O O Si Si O Si Si Si O O O O O O O Si O O O O O Si O O O O O O O O O O Si Si Si O Si O O O Si O O O Si Si O O Si Si Si O Si O Si Si O O Si O Si Si O Hf O O O O O O O Hf Hf O O O Hf Hf O Hf O O O Hf Hf O Hf O O O Hf O O O O O O Hf O O O O Hf O O Hf O Hf Hf O O O O Hf O Hf O O O O O Hf O Hf Hf O Hf Hf O Hf O Hf O O O P O P O O Ba O O O O O O O P Ba P O O O P P O O O", "tags": "1001000100101011101011011101100011011110001100100000001011101111101100002221211212211121211222111111121212112122211111221221121112222212212221221111111111111111111111111", "positions_angstrom": [[2.097, 2.849, 10.058], [7.977, 2.748, 6.782], [0.426, 9.484, 7.364], [3.462, 9.634, 12.386], [2.584, 2.646, 5.655], [4.185, 0.449, 6.116], [9.515, 9.741, 5.178], [1.733, 6.178, 9.755], [2.039, 4.202, 7.681], [7.746, 1.691, 7.978], [1.632, 8.917, 10.784], [6.371, 1.012, 7.521], [3.019, 1.888, 9.092], [0.568, 9.525, 5.738], [5.152, 4.822, 13.168], [5.071, 4.343, 9.138], [1.79, 7.274, 10.937], [9.56, 9.828, 8.152], [7.155, 8.769, 9.825], [1.297, 8.131, 5.241], [8.536, 6.049, 10.099], [5.685, 0.352, 10.213], [8.597, 4.931, 5.541], [8.789, 8.076, 11.778], [7.496, 2.12, 9.553], [2.043, 2.722, 11.686], [0.085, 3.268, 6.153], [7.045, 6.224, 12.274], [5.021, 4.403, 10.73], [8.351, 9.051, 7.397], [9.152, 0.88, 7.982], [5.559, 10.349, 6.774], [3.51, 2.955, 12.331], [0.641, 6.636, 11.896], [2.138, 6.81, 7.416], [3.179, 0.518, 10.01], [9.632, 9.464, 9.721], [6.138, 2.379, 11.892], [0.985, 3.969, 12.124], [9.245, 4.48, 8.125], [2.243, 1.184, 7.807], [7.773, 6.522, 7.492], [8.488, 6.459, 11.661], [4.207, 8.208, 12.006], [9.147, 3.828, 6.616], [1.614, 5.299, 5.358], [5.008, 3.59, 12.115], [8.038, 7.598, 5.155], [1.598, 0.23, 5.405], [6.657, 4.666, 8.752], [1.607, 3.85, 6.163], [4.051, 5.562, 8.674], [10.165, 6.702, 6.521], [6.602, 9.758, 5.634], [6.826, 1.328, 10.829], [1.216, 6.734, 6.081], [1.644, 1.119, 11.958], [5.11, 7.618, 13.201], [5.666, 9.358, 9.571], [2.69, 1.112, 6.238], [5.933, 6.204, 13.431], [3.092, 7.047, 11.856], [8.384, 9.288, 10.751], [4.756, 8.394, 10.499], [2.436, 10.322, 11.277], [8.066, 5.465, 8.672], [4.359, 2.842, 8.746], [7.948, 0.236, 11.408], [8.619, 6.443, 6.119], [5.19, 9.317, 8.006], [2.451, 5.576, 8.429], [8.099, 9.102, 5.785], [5.548, 3.902, 23.028], [4.078, 7.403, 24.415], [2.782, 2.156, 24.79], [4.882, 3.867, 19.285], [5.225, 9.152, 24.84], [6.91, 5.588, 21.169], [9.469, 5.648, 20.526], [8.078, 3.904, 22.838], [7.882, 3.47, 16.581], [6.664, 5.652, 23.318], [1.414, 2.155, 23.315], [1.735, 2.184, 21.161], [9.56, 2.34, 20.839], [1.486, 7.368, 19.252], [1.415, 9.154, 23.313], [0.585, 5.539, 19.326], [10.476, 2.152, 24.842], [3.133, 0.38, 20.781], [5.625, 3.57, 15.257], [2.783, 9.157, 24.788], [2.782, 5.658, 24.789], [4.078, 0.402, 24.418], [8.208, 3.835, 20.758], [4.247, 2.092, 20.89], [3.212, 3.86, 20.718], [7.084, 1.439, 15.236], [1.759, 3.897, 19.215], [4.353, 7.496, 19.151], [5.603, 9.093, 19.655], [2.828, 7.404, 22.83], [1.674, 9.124, 21.16], [5.223, 5.652, 24.84], [1.747, 0.402, 19.381], [8.032, 5.655, 24.794], [6.918, 2.172, 21.16], [5.66, 1.908, 19.307], [0.298, 3.905, 23.028], [6.949, 9.142, 21.249], [0.299, 7.405, 23.027], [10.476, 9.154, 24.84], [9.329, 7.404, 24.42], [7.545, 4.816, 18.827], [9.73, 0.449, 19.164], [5.596, 5.803, 19.347], [1.67, 5.643, 21.154], [0.494, 9.252, 19.366], [4.077, 3.902, 24.418], [8.078, 0.404, 22.836], [9.445, 9.052, 20.783], [8.034, 2.156, 24.795], [8.079, 7.403, 22.836], [0.576, 2.066, 19.36], [4.165, 5.687, 20.87], [6.665, 2.154, 23.32], [6.884, 7.468, 19.336], [4.475, 0.253, 19.172], [6.98, 0.138, 19.227], [2.828, 0.404, 22.832], [5.55, 0.404, 23.028], [9.331, 0.402, 24.419], [0.299, 0.404, 23.024], [1.413, 5.656, 23.314], [2.982, 7.4, 20.714], [5.225, 2.153, 24.845], [6.666, 9.154, 23.318], [8.358, 0.421, 20.66], [5.552, 7.403, 23.027], [9.328, 3.903, 24.422], [8.034, 9.156, 24.793], [8.28, 7.392, 20.716], [2.825, 3.904, 22.834], [10.475, 5.654, 24.843], [9.709, 7.976, 15.884], [8.234, 3.675, 18.035], [7.752, 2.501, 18.914], [9.489, 7.113, 17.092], [9.368, 5.326, 12.55], [0.932, 5.553, 14.128], [8.441, 10.338, 16.624], [2.612, 0.162, 16.051], [9.364, 7.907, 18.436], [6.561, 6.355, 14.913], [4.217, 9.11, 21.12], [5.775, 2.042, 17.286], [0.877, 1.702, 17.314], [5.689, 6.031, 17.231], [6.648, 6.854, 16.407], [1.595, 8.364, 15.026], [6.374, 2.535, 15.958], [0.059, 6.056, 17.336], [6.593, 8.337, 16.518], [9.735, 3.775, 18.438], [0.427, 5.318, 12.771], [1.199, 0.43, 16.486], [8.123, 6.34, 16.824], [0.802, 9.626, 17.378], [0.226, 0.286, 15.307]]}, "structure_after_r2SCAN": {"cell_angstrom": [10.5, 10.5, 30.0], "elements": "O O O O O O O O O Si O O Si Si O Si Si Si O O O O O O O Si O O O O O Si O O O O O O O O O O Si Si Si O Si O O O Si O O O Si Si O O Si Si Si O Si O Si Si O O Si O Si Si O Hf O O O O O O O Hf Hf O O O Hf Hf O Hf O O O Hf Hf O Hf O O O Hf O O O O O O Hf O O O O Hf O O Hf O Hf Hf O O O O Hf O Hf O O O O O Hf O Hf Hf O Hf Hf O Hf O Hf O O O P O P O O Ba O O O O O O O P Ba P O O O P P O O O", "tags": "1001000100101011101011011101100011011110001100100000001011101111101100002221211212211121211222111111121212112122211111221221121112222212212221221111111111111111111111111", "positions_angstrom": [[2.098, 2.811, 10.018], [7.977, 2.748, 6.782], [0.426, 9.484, 7.364], [3.525, 9.625, 12.301], [2.584, 2.646, 5.655], [4.185, 0.449, 6.116], [9.515, 9.741, 5.178], [1.73, 6.15, 9.756], [2.039, 4.202, 7.681], [7.746, 1.691, 7.978], [1.623, 8.853, 10.781], [6.371, 1.012, 7.521], [3.038, 1.852, 9.09], [0.568, 9.525, 5.738], [5.069, 4.72, 13.163], [5.061, 4.323, 9.148], [1.778, 7.221, 10.968], [9.56, 9.828, 8.152], [7.162, 8.714, 9.816], [1.297, 8.131, 5.241], [8.622, 6.041, 10.064], [5.694, 0.297, 10.19], [8.597, 4.931, 5.541], [8.754, 8.012, 11.785], [7.497, 2.091, 9.554], [1.99, 2.631, 11.632], [0.085, 3.268, 6.153], [7.012, 6.063, 12.096], [4.985, 4.306, 10.74], [8.351, 9.051, 7.397], [9.152, 0.88, 7.982], [5.559, 10.349, 6.774], [3.443, 2.863, 12.309], [0.641, 6.513, 11.896], [2.138, 6.81, 7.416], [3.174, 0.476, 9.993], [9.628, 9.43, 9.713], [6.12, 2.3, 11.863], [0.879, 3.839, 11.996], [9.245, 4.48, 8.125], [2.243, 1.184, 7.807], [7.773, 6.522, 7.492], [8.5, 6.395, 11.632], [4.199, 8.18, 11.97], [9.147, 3.828, 6.616], [1.614, 5.299, 5.358], [4.958, 3.453, 12.125], [8.038, 7.598, 5.155], [1.598, 0.23, 5.405], [6.657, 4.666, 8.752], [1.607, 3.85, 6.163], [4.051, 5.562, 8.674], [10.165, 6.702, 6.521], [6.602, 9.758, 5.634], [6.832, 1.266, 10.817], [1.216, 6.734, 6.081], [1.588, 1.044, 11.9], [5.167, 7.544, 13.099], [5.673, 9.303, 9.565], [2.69, 1.112, 6.238], [5.902, 6.088, 13.238], [3.1, 6.998, 11.854], [8.386, 9.235, 10.751], [4.753, 8.317, 10.452], [2.426, 10.261, 11.262], [8.066, 5.465, 8.672], [4.361, 2.82, 8.72], [7.952, 0.183, 11.395], [8.619, 6.443, 6.119], [5.19, 9.317, 8.006], [2.451, 5.576, 8.429], [8.099, 9.102, 5.785], [5.491, 2.655, 22.511], [4.022, 6.155, 23.898], [2.726, 0.908, 24.273], [4.738, 2.635, 18.752], [5.168, 7.905, 24.324], [6.831, 4.291, 20.68], [9.384, 4.438, 20.002], [8.021, 2.656, 22.321], [7.771, 2.341, 16.027], [6.608, 4.405, 22.802], [1.357, 0.908, 22.798], [1.693, 0.983, 20.646], [9.494, 1.132, 20.315], [1.448, 6.142, 18.66], [1.359, 7.907, 22.796], [0.489, 4.311, 18.825], [10.42, 0.905, 24.325], [3.134, -0.884, 20.271], [5.568, 2.514, 14.587], [2.727, 7.91, 24.271], [2.725, 4.411, 24.272], [4.021, -0.845, 23.901], [8.142, 2.609, 20.251], [4.204, 0.843, 20.341], [3.129, 2.602, 20.205], [6.943, 0.344, 14.642], [1.673, 2.688, 18.695], [4.23, 6.206, 18.589], [5.587, 7.845, 19.004], [2.772, 6.157, 22.314], [1.625, 7.83, 20.664], [5.166, 4.404, 24.324], [1.677, -0.854, 18.964], [7.976, 4.408, 24.277], [6.856, 0.959, 20.602], [5.572, 0.68, 18.704], [0.241, 2.658, 22.512], [6.884, 7.926, 20.696], [0.242, 6.157, 22.511], [10.42, 7.907, 24.324], [9.272, 6.156, 23.904], [7.4, 3.537, 18.322], [9.666, -0.761, 18.671], [5.49, 4.524, 18.912], [1.581, 4.43, 20.617], [0.395, 8.049, 18.95], [4.02, 2.654, 23.902], [8.022, -0.843, 22.319], [9.395, 7.886, 20.386], [7.978, 0.908, 24.278], [8.023, 6.156, 22.319], [0.545, 0.832, 18.851], [4.095, 4.442, 20.416], [6.609, 0.907, 22.804], [6.789, 6.142, 18.938], [4.407, -0.974, 18.578], [6.906, -1.057, 18.71], [2.771, -0.843, 22.315], [5.494, -0.843, 22.512], [9.274, -0.845, 23.902], [0.243, -0.843, 22.508], [1.357, 4.408, 22.798], [2.924, 6.163, 20.194], [5.168, 0.906, 24.328], [6.61, 7.906, 22.801], [8.271, -0.776, 20.158], [5.496, 6.156, 22.51], [9.272, 2.656, 23.905], [7.977, 7.909, 24.276], [8.239, 6.211, 20.237], [2.769, 2.657, 22.317], [10.419, 4.407, 24.326], [9.539, 6.944, 15.538], [8.134, 2.454, 17.494], [7.69, 1.208, 18.274], [9.355, 6.057, 16.707], [9.34, 5.258, 12.551], [1.002, 5.248, 14.047], [8.356, 9.326, 16.127], [2.489, -1.273, 15.494], [9.284, 6.762, 18.114], [6.554, 6.132, 14.719], [4.181, 7.848, 20.507], [5.627, 0.992, 16.675], [1.044, 0.45, 16.891], [5.499, 4.923, 16.717], [6.476, 5.973, 16.271], [2.269, 6.644, 15.867], [6.264, 1.47, 15.35], [-0.118, 4.935, 16.87], [6.238, 7.373, 16.789], [9.633, 2.578, 17.886], [0.405, 5.179, 12.706], [1.127, -0.836, 15.99], [7.915, 5.384, 16.58], [0.713, 8.414, 16.949], [0.038, -0.712, 14.944]]}, "run_times": ["melt and quench of 2 cells with the learned potential PET-MAD, 64 runs (169 atoms): 2,009 to 7,471 s each on 4 vCPUs (AMD EPYC, Intel Xeon).", "r²SCAN relaxation, 128 runs (169 atoms): 152 to 1,384 s each on 16 vCPUs (AMD EPYC, Intel Xeon).", "HSE06 single point, 4 runs (169 atoms): 619 to 763 s each on 16 vCPUs (AMD EPYC)."]}